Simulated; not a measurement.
{"formula": "MgGeP2", "space_group": "I-42d", "property": "pair of antisites", "of": {"defect": "Ge and Mg on each other's sites", "charge": 0}, "method": {"name": "r²SCAN supercell, relaxed in a fixed cell", "program": "dft", "known_error": "It wasn't checked against measurement; in seven tests a larger cell changed it by up to 0.34 eV, and may change it by more where the two atoms aren't neighbours or leave their sites."}, "notes": ["Two nearby atoms of unlike elements, from among Ge and Mg, were exchanged in a supercell of 64 atoms that repeats every 11.5 Å, and all atoms were relaxed in the fixed cell.", "Only the neutral defect was calculated, though in a crystal with a gap a charged one may cost less.", "The remaining notes are on the crystal's structure and ground state.", "The gap in r²SCAN is typically 20 to 30% too narrow, by our tests."], "structure": {"cell": {"a": 5.765, "c": 10.616}, "sites": [["Mg", "4a", 0, 0, 0], ["Ge", "4b", 0, 0, 0.5], ["P", "8d", 0.2804, 0.25, 0.125]], "relaxed_in": "r²SCAN", "starting_structure": "a calculated one from the Materials Project"}, "values": {"energy_to_exchange_two_nearby_atoms_eV": 1.52}, "ground_state": {"method": "r²SCAN", "program": "dft", "energy_above_hull_meV_per_atom": 4, "magnetic_order": "none"}, "notes_on_the_results": {"notes": ["The cheapest pair is Ge–Mg (4.08 Å), whose exchange takes 1.52 eV.", "The mean distance to the atoms that were nearest to each site goes from 2.33 to 2.47 Å with Mg on Ge's site (4 P) and from 2.54 to 2.40 Å with Ge on Mg's site (4 P).", "The crystal's gap in r²SCAN is 1.73 eV, and the swap leaves no level deep in it, and no free electrons or holes. Its empty levels lie down to about 0.2 eV under the conduction band.", "A learned potential (PET-OMat) gave DFT its first guesses, and found no other low minimum by pushing the atoms around this pair, leaving aside any in which it goes back. Also relaxed: Ge–Mg (3.92 Å), 0.12 eV higher."]}, "run_times": {"this_property": ["The learned potential PET-OMat, relaxations of a supercell with an antisite pair (64 atoms, 2 defect positions): 20 s on 16 vCPUs (Intel Xeon).", "r²SCAN relaxation in a fixed cell, 3 runs (64 atoms, 9 k-points, 4 steps): 29 to 47 s each on 16 vCPUs (AMD EPYC), summing to 1.9 min.", "r²SCAN single point, 6 runs (64 atoms): from 28 s (16 k-points) to 48 s (9 k-points, spin-polarised) on 16 vCPUs (AMD EPYC), summing to 4.0 min.", "r²SCAN single point, 2 runs (8 atoms): 7 s (72 k-points) and 8 s (128 k-points) on 4 vCPUs (AMD EPYC).", "Together these used 1.7 vCPU-hours.", "Its runs, timed or not, include those on the perfect crystal."]}}